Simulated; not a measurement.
{"formula": "Cu3WTe4", "space_group": "P-43m", "property": "magnetic moments under pressure", "method": {"name": "r²SCAN+rVV10, from cells of slightly less and more volume with the shape and atoms relaxed, at 0 K", "program": "dft", "known_error": "In our tests of r²SCAN on three strongly magnetic metals, the net moment's fall with pressure was within 12% of the measured one in two of them, but three times too small in YFe₂, and in 29 crystals whose d ln m/d ln V was 1 or more, another meta-GGA found no magnetic order in half, and typically differed by a factor of two in the rest."}, "notes": ["The values leave out spin–orbit coupling.", "The remaining notes are on the crystal's structure and ground state.", "The magnetic orders were compared without spin–orbit coupling, which is strong on W, and can change which is lowest.", "r²SCAN+rVV10 can give a metal moments that are too large, or that the real one lacks, and can choose the wrong order."], "caution": "Some of these results are doubtful; see the notes after them.", "structure": {"cell": {"a": 5.826}, "sites": [["Cu", "3c", 0, 0.5, 0.5], ["W", "1b", 0.5, 0.5, 0.5], ["Te", "4e", 0.2391, 0.2391, 0.2391]], "relaxed_in": "r²SCAN+rVV10", "starting_structure": "a guess, made by putting other elements into another crystal's structure, and relaxing or resizing it with learned potentials"}, "values": {"log_moment_slope_with_log_volume": null, "hydrostatic_bulk_modulus_GPa": 26.5}, "ground_state": {"method": "r²SCAN+rVV10", "program": "dft", "energy_above_hull_meV_per_atom": 77, "magnetic_order": "ferromagnetic"}, "notes_on_the_results": {"notes": ["With 0.5% less and more volume (steps of 0.005 in ln V), and the shape and atoms relaxed, in the same magnetic order, the pressure changes by +0.134 and −0.130 GPa, which is a bulk modulus of 26.5 GPa.", "The usual steps of 2%, with a looser tolerance on the forces, were set aside, since their modulus differed from the one that their energies imply. The cause may be numerical, but these results may also hold only for small changes of volume.", "Its elastic constants give a hydrostatic bulk modulus of 28.3 GPa instead, so the modulus and any slopes are rough.", "The three cells that give the values were all relaxed in the DFT code. The run times, inputs and messages also cover those of the larger steps."]}, "run_times": {"this_property": ["r²SCAN+rVV10 relaxation in a fixed cell, 3 runs (8 atoms, 500 k-points, spin-polarised): from 14 s (1 step) to 24 s (3 steps) on 16 vCPUs (AMD EPYC), summing to 58 s.", "r²SCAN+rVV10 relaxation in a fixed cell, 3 runs (8 atoms, 500 k-points, spin-polarised, 3 steps): 77 to 93 s each on 4 vCPUs (Intel Xeon), summing to 4.1 min.", "Together these used 32 vCPU-minutes."]}}